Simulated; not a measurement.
{"formula": "CoPt2Zn", "space_group": "Pmmm", "property": "plasma frequency and Fermi velocity", "method": {"name": "r²SCAN", "program": "The DFT code and BoltzTraP2 26.3.1", "known_error": "In our tests on 28 metals, its plasma frequencies missed the measured ones by 13% in the median and were mostly too high, most of all in the magnets Fe and FeSn, at 1.7 and 2.6 times the measured."}, "notes": ["BoltzTraP2 interpolated the bands from 567 irreducible k-points. The sums over the Fermi surface are at 300 K, without spin–orbit coupling. The plasma frequency is Drude's, unscreened. All electrons are taken to have one mean free path λ, which isn't calculated. Correlations that make electrons heavier are left out.", "These are the figures of the magnetic order that is given, and can change much with that order.", "The remaining notes are on the crystal's structure and ground state.", "r²SCAN puts the magnetic metals Cr, Fe and Co too low in energy beside many of their compounds, so one that has been made can seem unstable, most of all where that element is among its competing phases.", "r²SCAN can give a metal moments that are too large, or that the real one lacks, and can choose the wrong order."], "values": {"plasma_frequency_eV": 6.3, "rms_fermi_velocity_1e5_m_per_s": 7.67, "resistivity_times_mean_free_path_1e-16_ohm_m2": 10.5, "lowest_plasma_frequency_eV": 5.44, "highest_plasma_frequency_eV": 6.7, "resistivity_times_mean_free_path_along_best_axis_1e-16_ohm_m2": 8.61, "resistivity_times_mean_free_path_along_worst_axis_1e-16_ohm_m2": 14.9, "spin_polarisation_of_current_percent": 38}, "structure": {"cell": {"a": 2.781, "b": 3.573, "c": 5.583}, "sites": [["Co", "1a", 0, 0, 0], ["Pt", "2t", 0.5, 0.5, 0.2473], ["Zn", "1c", 0, 0, 0.5]], "relaxed_in": "r²SCAN", "starting_structure": "a calculated one from the Alexandria database"}, "ground_state": {"method": "r²SCAN", "program": "dft", "energy_above_hull_meV_per_atom": 21, "magnetic_order": "ferromagnetic"}, "notes_on_the_results": {"notes": ["The plasma frequency is 6.70 eV along b, 6.67 along a and 5.44 along c, with a root mean square of 6.30.", "The resistivity times λ is 8.61 × 10⁻¹⁶ Ω m² along a, 9.76 along b and 14.9 along c, with a harmonic mean of 10.5.", "The mean plasma frequency is 5.24 eV for the majority spin and 3.49 eV for the minority spin, which add in squares. In these sums the two spins have 0.13 and 0.23 states per eV and atom, with root-mean-square velocities of 10.6 and 5.32 × 10⁵ m/s. With one relaxation time, the current's spin polarisation is 38%, in favour of the majority spin."]}, "run_times": {"this_property": ["r²SCAN single point with band energies, 3 runs (4 atoms, 3,808 k-points, spin-polarised): from 22 s (bands at 567 k-points) to 34 s (bands at 230 k-points) on 16 vCPUs (Intel Xeon), summing to 80 s.", "BoltzTraP2, band interpolation and Boltzmann transport, 2 runs (4 atoms, 10 bands): 16 s (230 irreducible k-points) and 20 s (567 irreducible k-points) on 4 vCPUs (AMD EPYC).", "Together these used 24 vCPU-minutes."]}}